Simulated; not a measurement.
{"formula": "Sr3PtSn3", "space_group": "C2/m", "property": "Mössbauer parameters", "of": {"nucleus": "119Sn"}, "method": {"name": "r²SCAN", "program": "dft", "known_error": "In our tests its isomer shifts missed 27 measured ones by 0.12 mm/s on average, and its splittings were typically a quarter off, and too large for tin(II)."}, "notes": ["The parameters are for atoms at rest. Velocities are for the γ ray of 23.87 keV. The splitting has the sign of eQVzz, for the excited level's tabulated quadrupole moment Q of −132 mb (Stone, IAEA, INDC(NDS)-0833, 2021). A site's number counts its element's sites in the structure's order.", "The isomer shift is against CaSnO₃ or SnO₂, from the density at the nucleus by a straight line that is fitted to the measured shifts of 27 sites. How well it ranks similar crystals hasn't been tested.", "Spin–orbit coupling is left out, which can move the gradients at and beside Pt and Sn. In our tests it moved some heavy elements' by next to nothing, and Bi's in Bi₂Se₃ by over half.", "Where the asymmetry is near 1, the signs and Vzz's axis say little."], "values": {"sites": {"Sn1": {"isomer_shift_mm_per_s": 1.98, "quadrupole_splitting_mm_per_s": -1.31, "Vzz_1e21_V_per_m2": 15.0, "asymmetry": 0.59, "Vzz_axis": "at 77° to its shortest bond (to Pt)"}, "Sn2": {"isomer_shift_mm_per_s": 1.99, "quadrupole_splitting_mm_per_s": 1.5, "Vzz_1e21_V_per_m2": 15.7, "asymmetry": 0.99}, "Sn3": {"isomer_shift_mm_per_s": 1.94, "quadrupole_splitting_mm_per_s": -1.49, "Vzz_1e21_V_per_m2": 17.6, "asymmetry": 0.33, "Vzz_axis": "towards a neighbouring Sn"}}, "mean_isomer_shift_mm_per_s": 1.97}, "structure": {"cell": {"a": 11.837, "b": 4.826, "c": 15.813, "beta": 109.9}, "sites": [["Sr", "4i", 0.0265, 0, 0.3858], ["Sr", "4i", 0.0994, 0, 0.9193], ["Sr", "4i", 0.2438, 0, 0.2374], ["Pt", "4i", 0.2541, 0, 0.6069], ["Sn", "4i", 0.343, 0, 0.4622], ["Sn", "4i", 0.3882, 0, 0.9218], ["Sn", "4i", 0.4592, 0, 0.7591]], "relaxed_in": "r²SCAN", "starting_structure": "a calculated one from the Alexandria database"}, "ground_state": {"method": "r²SCAN", "program": "dft", "energy_above_hull_meV_per_atom": 14, "magnetic_order": "none"}, "notes_on_the_results": {"notes": ["At Sn2 the asymmetry is so near 1 that the quadrupole splitting and Vzz have no sign.", "By Löwdin's projections, Sn1's valence shell holds 1.40 s and 2.79 p electrons, of which the p orbital along the axis of Vzz holds 0.82 electrons, and the two across it 0.99 each on average; Sn2's valence shell holds 1.33 s and 3.00 p electrons, of which the p orbital along the axis of Vzz holds 0.82 electrons, and the two across it 1.09 each on average; Sn3's valence shell holds 1.33 s and 3.04 p electrons, of which the p orbital along the axis of Vzz holds 0.82 electrons, and the two across it 1.11 each on average. These counts move charge from anions to cations, so they compare only between sites with like neighbours, and to about 0.03 electron. In our tests such counts followed large changes of a gradient, but not always those of about 10%. In a few test crystals an s electron was worth about +3.6 mm/s of shift, and a p electron −0.4."]}, "run_times": {"this_property": ["r²SCAN single point with electric field gradients, 2 runs (14 atoms): 22 s (240 k-points) and 30 s (432 k-points) on 16 vCPUs (AMD EPYC).", "r²SCAN single point (14 atoms, 240 k-points): 29 s on 16 vCPUs (AMD EPYC).", "Together these used 22 vCPU-minutes."]}}